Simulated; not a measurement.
{"formula": "Nb6RhAl", "space_group": "Pm-3", "property": "Bader charges", "method": {"name": "r²SCAN, with Bader's analysis of the density", "program": "our DFT code", "known_error": "In our tests on over 100 crystals, our DFT code's and VASP's mean charges of an element differed by 0.01 e in the median, and by about 0.3 e at most, in perchlorates, where our DFT code's match a calculation with all the electrons."}, "notes": ["A Bader charge is not an oxidation state: in a salt it's usually smaller, and in an alloy it also counts how the atoms share the space.", "Our own script averages the atoms' charges, and gives any maximum of the density on a bond between two like atoms of a non-metal or metalloid to those atoms.", "Electrons between the atoms, as in an electride, count as an atom's unless the density has a maximum there."], "values": {"mean_charges_e": {"Nb": 0.33, "Rh": -1.76, "Al": -0.21}, "mean_basin_volumes_Å3": {"Nb": 16.8, "Rh": 21.3, "Al": 15.2}}, "structure": {"cell": {"a": 5.161}, "sites": [["Nb", "6f", 0.247, 0, 0.5], ["Rh", "1a", 0, 0, 0], ["Al", "1b", 0.5, 0.5, 0.5]], "relaxed_in": "r²SCAN", "starting_structure": "a calculated one from the Alexandria database"}, "ground_state": {"method": "r²SCAN", "program": "our DFT code", "energy_above_hull_meV_per_atom": 12, "magnetic_order": "none"}, "run_times": {"this_property": ["Our DFT code, r²SCAN single point with Bader charges (8 atoms, 686 k-points): 18 s on 4 vCPUs (AMD EPYC)."]}}